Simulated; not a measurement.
{"material": "amorphous SiO₂/largely crystalline HfO₂ with an oxide layer of 50% Mg and 50% Th", "family": "dipole layers between amorphous silica and largely crystalline hafnia", "design": {"dopant": "Th", "codopant": "Mg", "share": 50}, "added_cations_1e14_per_cm2": {"Mg": 3.63, "Th": 3.63}, "method": "Learned potentials made this structure. NEP89 quenched the two films, and PET-MAD relaxed them, and then, with every mass set to 25 u, melted the middle of the stack at 5000 K, held it at 3200 K for 4.5 ps, cooled it to 1400 K in 9 ps and then to 100 K, and relaxed it. r²SCAN at 500 eV (PAW, Γ point, dipole correction) then relaxed it for up to 12 steps, towards 0.12 eV/Å. Atoms tagged 0 stayed where the potentials put them, and those tagged 2 moved as one body. The undoped stacks' and crystalline oxides' values were calculated beforehand in the DFT code, with the same PAW files. A threshold shift is the vacuum step of a blank, which is the same stack with a layer of HfO₂, less this stack's.", "check_against_measurements": "This method missed its check: for six elements, differences between mean shifts were 0.32 V off, where 0.25 was allowed and predicting no change gives 0.44. That supports a large change's direction, and not its size. The other quantities are unchecked. No measured shift was compared for Th.", "limits": "There is no silicon channel, gate metal or fixed charge, and the layer was put at the interface by hand. The potentials have no explicit long-range electrostatics. PET-MAD's energies favour large dipoles more than r²SCAN's do, so it probably exaggerates differences between layers. The slab's free faces can set its gap. The melt's height is fixed by an assumed volume for each oxide, which the added thickness mostly repeats.", "note": "This is one small glass. Its step scatters from glass to glass by 0.6 to 1.2 V, depending on the layer, so only the mean of many is a prediction. A state's shares are as the DFT code divides it among the atoms, and another division would give other shares.", "zero_of_the_shifts": "The blank only adds HfO₂ to HfO₂, which should shift nothing, yet its vacuum step lies 0.26 ± 0.05 V from that of the stack with no layer, for an unknown cause. So the zero of these shifts is unsure by about that much, and those from the blank were mostly more negative than the measured ones.", "threshold_shift_of_all_cells_V": {"mean": -0.279, "standard_error": 0.066, "cells": 128, "mean_from_the_stack_with_no_layer": -0.014}, "r2SCAN": {"vacuum_step_hafnia_less_silica_eV": -1.459, "slab_gap_eV": 4.363, "highest_filled_state_shares": {"O": 0.94, "Si": 0.01, "Hf": 0.04, "Mg": 0.01, "Th": 0.01}, "lowest_empty_state_shares": {"O": 0.38, "Si": 0.0, "Hf": 0.48, "Mg": 0.0, "Th": 0.13}, "threshold_shift_V": 0.692, "largest_force_left_eV_per_angstrom": 0.343, "dopants": {"Mg": {"effective_coordination_number": 4.15, "oxygen_bond_angstrom": 1.994, "share_of_its_oxygens_on_Si": 0.62, "share_of_its_oxygens_on_Hf": 0.56}, "Th": {"effective_coordination_number": 5.54, "oxygen_bond_angstrom": 2.352, "share_of_its_oxygens_on_Si": 0.55, "share_of_its_oxygens_on_Hf": 0.4}}, "Si_O_Si_bridges": 40, "oxygens_on_one_Si": 16, "O_O_bonds": 0}, "structure_from_the_learned_potentials": {"cell_angstrom": [10.5, 10.5, 29.0], "elements": "O Si Si O O Si Si O O Si O O O O O O Si Si O O O O O Si O O O O O Si O O Si Si Si O O O O O Si O Si O O Si O Si O O O O O O Si Si Si O Si O Si O O O O O Si Si Si O O O O O Hf O O O O O Hf O Hf O Hf O O O O Hf O O O O O Hf O Hf Hf O Hf O O Hf Hf O O O O Hf O O Hf O O Hf Hf O Hf Hf O Hf Hf O O O Hf O O O O Hf O Hf O O Hf Hf O O O O O O O O Mg O O Mg O O O O O O Mg O Th O Th Mg Th Th", "tags": "10001001011011011111001100001111101001110010110010011001110010110010011122221221212122121122222112222121121211221221121211111121211221122211111111111111111111111111", "positions_angstrom": [[1.204, 3.85, 10.824], [0.858, 0.258, 6.691], [0.683, 7.931, 6.343], [0.767, 7.976, 7.973], [3.352, 2.194, 13.332], [5.648, 7.048, 6.598], [1.409, 3.101, 6.756], [2.178, 6.231, 10.645], [6.904, 7.275, 5.545], [3.273, 1.284, 11.984], [1.312, 5.289, 13.052], [8.52, 2.298, 8.218], [2.248, 0.003, 12.335], [3.228, 1.054, 15.809], [2.857, 6.079, 8.063], [2.186, 9.004, 10.085], [5.909, 5.951, 14.551], [2.688, 2.288, 14.856], [10.083, 5.809, 11.221], [4.78, 0.897, 11.579], [10.346, 3.455, 6.498], [1.143, 9.414, 5.809], [1.829, 6.782, 15.071], [9.788, 8.897, 11.562], [4.306, 6.373, 5.942], [8.108, 4.556, 6.997], [7.948, 8.412, 7.63], [8.141, 2.042, 5.745], [6.737, 10.088, 12.411], [7.833, 2.713, 9.61], [9.011, 3.47, 10.457], [4.699, 6.678, 10.13], [7.271, 3.796, 13.167], [8.178, 8.204, 6.009], [6.391, 1.029, 11.8], [1.36, 10.481, 8.214], [1.685, 6.778, 5.815], [2.682, 1.859, 10.594], [6.362, 9.301, 9.632], [0.76, 8.253, 12.088], [8.206, 0.493, 6.299], [6.148, 6.028, 7.746], [0.61, 5.95, 14.369], [6.993, 0.261, 7.394], [5.6, 7.164, 13.534], [2.214, 8.9, 11.707], [1.627, 2.932, 8.343], [8.802, 3.104, 6.822], [10.066, 9.291, 9.992], [5.395, 8.51, 7.327], [6.852, 3.969, 9.248], [9.688, 10.13, 12.617], [7.67, 4.898, 12.016], [9.749, 0.4, 6.813], [2.838, 5.842, 6.469], [2.282, 3.202, 9.806], [8.749, 5.051, 10.789], [5.996, 4.5, 13.863], [6.639, 9.308, 8.062], [1.596, 1.596, 6.123], [1.101, 5.332, 11.443], [2.412, 4.269, 6.183], [3.487, 8.235, 12.414], [7.12, 1.518, 10.411], [9.667, 7.594, 5.82], [8.064, 9.692, 5.304], [3.415, 5.866, 9.603], [0.899, 9.18, 9.064], [7.376, 5.182, 8.314], [8.252, 5.936, 9.484], [0.227, 4.762, 15.489], [3.546, 4.222, 9.702], [4.53, 6.626, 21.884], [4.2, 8.376, 23.695], [3.051, 10.126, 23.27], [7.009, 4.876, 23.649], [8.936, 10.31, 19.188], [9.453, 8.379, 23.693], [7.051, 10.13, 21.69], [9.725, 6.708, 14.193], [0.388, 1.376, 22.163], [5.424, 2.728, 16.575], [5.644, 4.876, 22.171], [7.468, 1.452, 18.096], [3.054, 3.126, 23.267], [1.756, 4.882, 23.646], [4.592, 5.872, 15.492], [7.057, 6.62, 21.688], [6.799, 4.536, 17.768], [4.119, 1.488, 17.513], [4.527, 3.126, 21.876], [4.526, 10.129, 21.885], [9.778, 6.63, 21.88], [1.755, 1.376, 23.636], [9.452, 4.882, 23.696], [1.758, 9.939, 19.542], [3.62, 8.544, 16.03], [8.307, 6.627, 23.273], [5.642, 1.378, 22.174], [9.45, 1.372, 23.691], [8.306, 3.127, 23.278], [5.284, 10.353, 17.859], [1.802, 3.13, 21.683], [2.0, 2.994, 19.559], [4.684, 4.798, 17.258], [7.058, 3.127, 21.691], [2.928, 5.567, 17.998], [9.778, 3.13, 21.887], [0.873, 3.016, 17.935], [9.592, 1.858, 18.467], [9.772, 10.126, 21.874], [7.011, 8.376, 23.641], [5.512, 8.627, 16.864], [1.802, 10.124, 21.682], [1.806, 6.626, 21.683], [6.834, 3.187, 19.464], [6.671, 6.74, 19.431], [4.196, 1.381, 23.695], [1.59, 8.407, 16.393], [3.054, 6.625, 23.271], [0.683, 6.952, 17.75], [9.477, 8.447, 18.395], [1.834, 6.645, 19.392], [5.408, 6.756, 17.851], [1.106, 4.822, 20.012], [0.56, 1.435, 20.0], [0.393, 4.88, 22.168], [2.894, 1.016, 19.065], [1.759, 8.378, 23.64], [9.05, 2.882, 16.728], [0.404, 8.278, 20.034], [8.305, 10.126, 23.272], [7.008, 1.381, 23.65], [6.894, 10.243, 19.437], [5.904, 8.471, 20.13], [4.198, 4.872, 23.69], [0.392, 8.38, 22.165], [5.64, 8.378, 22.171], [9.012, 0.627, 15.061], [5.878, 1.458, 20.053], [5.885, 4.923, 20.066], [3.866, 3.274, 18.575], [8.594, 6.544, 18.824], [2.884, 8.391, 19.112], [9.268, 7.953, 16.491], [0.702, 9.715, 17.806], [10.041, 2.873, 15.051], [2.961, 3.622, 15.742], [0.663, 9.277, 14.95], [3.612, 7.402, 14.268], [1.122, 1.994, 14.522], [8.773, 3.27, 19.482], [6.75, 2.268, 12.837], [6.679, 9.535, 15.53], [7.296, 8.628, 18.146], [8.348, 3.53, 14.333], [1.651, 4.556, 16.828], [7.19, 6.365, 15.451], [8.719, 5.44, 16.742], [8.446, 8.03, 11.86], [8.732, 8.82, 14.464], [0.656, 0.276, 13.733], [5.985, 8.088, 11.4], [7.243, 1.553, 15.777]]}, "structure_after_r2SCAN": {"cell_angstrom": [10.5, 10.5, 29.0], "elements": "O Si Si O O Si Si O O Si O O O O O O Si Si O O O O O Si O O O O O Si O O Si Si Si O O O O O Si O Si O O Si O Si O O O O O O Si Si Si O Si O Si O O O O O Si Si Si O O O O O Hf O O O O O Hf O Hf O Hf O O O O Hf O O O O O Hf O Hf Hf O Hf O O Hf Hf O O O O Hf O O Hf O O Hf Hf O Hf Hf O Hf Hf O O O Hf O O O O Hf O Hf O O Hf Hf O O O O O O O O Mg O O Mg O O O O O O Mg O Th O Th Mg Th Th", "tags": "10001001011011011111001100001111101001110010110010011001110010110010011122221221212122121122222112222121121211221221121211111121211221122211111111111111111111111111", "positions_angstrom": [[1.233, 3.904, 10.867], [0.858, 0.258, 6.691], [0.683, 7.931, 6.343], [0.767, 7.976, 7.973], [3.4, 2.26, 13.2], [5.648, 7.048, 6.598], [1.409, 3.101, 6.756], [2.145, 6.296, 10.573], [6.904, 7.275, 5.545], [3.297, 1.3, 11.892], [1.359, 5.567, 13.02], [8.52, 2.298, 8.218], [2.23, 0.078, 12.282], [3.349, 1.248, 15.705], [2.857, 6.079, 8.063], [2.191, 9.035, 10.066], [6.01, 6.039, 14.561], [2.711, 2.375, 14.697], [10.052, 5.831, 11.244], [4.783, 0.826, 11.496], [10.346, 3.455, 6.498], [1.143, 9.414, 5.809], [1.937, 7.195, 14.976], [9.78, 8.954, 11.514], [4.306, 6.373, 5.942], [8.108, 4.556, 6.997], [7.948, 8.412, 7.63], [8.141, 2.042, 5.745], [6.787, 10.181, 12.45], [7.847, 2.725, 9.612], [8.98, 3.511, 10.497], [4.701, 6.697, 10.094], [7.279, 3.894, 12.974], [8.178, 8.204, 6.009], [6.376, 1.07, 11.766], [1.36, 10.481, 8.214], [1.685, 6.778, 5.815], [2.706, 1.883, 10.52], [6.368, 9.34, 9.625], [0.753, 8.341, 12.065], [8.206, 0.493, 6.299], [6.148, 6.028, 7.746], [0.712, 6.355, 14.3], [6.993, 0.261, 7.394], [5.572, 7.096, 13.41], [2.209, 8.979, 11.683], [1.627, 2.932, 8.343], [8.802, 3.104, 6.822], [10.047, 9.295, 9.943], [5.395, 8.51, 7.327], [6.852, 3.969, 9.248], [9.673, 10.27, 12.462], [7.492, 5.066, 11.848], [9.749, 0.4, 6.813], [2.838, 5.842, 6.469], [2.278, 3.249, 9.799], [8.722, 5.111, 10.75], [6.19, 4.502, 14.033], [6.639, 9.308, 8.062], [1.596, 1.596, 6.123], [1.099, 5.417, 11.425], [2.412, 4.269, 6.183], [3.528, 8.345, 12.33], [7.153, 1.514, 10.396], [9.667, 7.594, 5.82], [8.064, 9.692, 5.304], [3.408, 5.892, 9.591], [0.899, 9.18, 9.064], [7.376, 5.182, 8.314], [8.3, 5.957, 9.409], [0.401, 5.158, 15.416], [3.548, 4.258, 9.713], [4.421, 7.345, 21.606], [4.091, 9.094, 23.417], [2.942, 10.845, 22.991], [6.9, 5.595, 23.37], [8.846, 10.962, 19.094], [9.344, 9.098, 23.414], [6.942, 10.848, 21.411], [9.808, 7.097, 14.271], [0.279, 2.095, 21.884], [5.592, 3.58, 17.153], [5.535, 5.594, 21.892], [7.473, 1.972, 17.833], [2.945, 3.844, 22.988], [1.648, 5.6, 23.367], [4.725, 6.033, 15.546], [6.948, 7.339, 21.409], [7.038, 5.585, 17.76], [4.001, 2.319, 17.325], [4.418, 3.845, 21.598], [4.417, 10.848, 21.606], [9.67, 7.348, 21.601], [1.646, 2.095, 23.357], [9.343, 5.6, 23.417], [1.643, 10.69, 19.22], [3.729, 8.949, 15.688], [8.198, 7.345, 22.994], [5.533, 2.097, 21.895], [9.341, 2.091, 23.412], [8.197, 3.846, 22.999], [5.193, 11.15, 17.667], [1.693, 3.849, 21.404], [1.764, 3.672, 19.32], [4.762, 5.645, 17.528], [6.949, 3.846, 21.412], [2.847, 6.451, 17.727], [9.669, 3.849, 21.608], [0.739, 3.588, 17.647], [9.533, 2.374, 18.156], [9.663, 10.845, 21.596], [6.902, 9.095, 23.362], [5.375, 9.407, 16.75], [1.693, 10.842, 21.404], [1.697, 7.345, 21.404], [6.815, 3.836, 19.069], [6.742, 7.459, 19.211], [4.088, 2.1, 23.416], [1.755, 8.927, 16.256], [2.945, 7.344, 22.992], [0.523, 7.692, 17.486], [9.392, 9.222, 18.152], [1.692, 7.36, 19.107], [5.336, 7.581, 17.732], [0.922, 5.556, 19.684], [0.452, 2.066, 19.751], [0.284, 5.599, 21.89], [2.837, 1.768, 18.862], [1.65, 9.097, 23.361], [8.942, 3.334, 16.383], [0.393, 9.024, 19.775], [8.196, 10.844, 22.993], [6.899, 2.099, 23.372], [6.791, 10.941, 19.235], [5.784, 9.169, 19.876], [4.09, 5.591, 23.411], [0.283, 9.099, 21.886], [5.531, 9.096, 21.892], [8.887, 0.907, 14.906], [5.792, 2.187, 19.787], [5.637, 5.591, 19.704], [3.412, 4.138, 18.249], [8.7, 7.391, 18.822], [2.682, 9.17, 18.452], [8.938, 8.484, 16.34], [0.515, 10.536, 17.558], [10.17, 3.361, 14.867], [3.057, 3.672, 15.609], [0.676, 9.653, 14.89], [3.723, 7.606, 14.193], [1.132, 2.205, 14.394], [8.754, 3.829, 19.157], [6.571, 2.411, 12.715], [6.547, 10.135, 15.351], [7.23, 9.341, 17.968], [8.591, 3.542, 13.785], [1.942, 4.917, 16.608], [7.35, 6.614, 15.22], [8.97, 6.188, 16.672], [8.428, 8.118, 11.83], [8.511, 9.21, 14.296], [0.56, 0.532, 13.584], [5.952, 8.106, 11.356], [7.243, 2.046, 15.567]]}, "run_times": ["melt and quench of 2 cells with the learned potential PET-MAD, 64 runs (164 atoms): 2,047 to 6,307 s each on 4 vCPUs (AMD EPYC, Intel Xeon).", "r²SCAN relaxation, 128 runs (164 atoms): 174 to 1,179 s each on 16 vCPUs (AMD EPYC, Intel Xeon).", "HSE06 single point, 4 runs (164 atoms): 700 to 747 s each on 16 vCPUs (AMD EPYC)."]}